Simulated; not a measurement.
{"formula": "C14H10Cl2N2", "space_group": "P2_1/c", "property": "electric field gradients and quadrupole couplings", "method": {"name": "r²SCAN+rVV10", "program": "dft", "known_error": "In our tests on 74 crystals, 83 quadrupole couplings of various elements lay typically 10% from the measured ones, and within 25% four times in five, though small ones can be far off."}, "notes": ["The gradients are for atoms at rest. Vzz is the tensor's principal value of largest size. A coupling is the size of eQVzz/h, for the isotope's tabulated quadrupole moment Q (Stone, IAEA, INDC(NDS)-0833, 2021). A site's number counts its element's sites in the structure's order.", "Our tests had no ²H, and no ¹⁴N in a molecule. Where water or a CH₃, NH₃ or NH₄ group turns, a measured coupling is an average, and can be far smaller.", "The remaining notes are on the crystal's structure and ground state.", "In a crystal of molecules, the gap in r²SCAN+rVV10 was typically 35 to 45% narrower than by G₀W₀ in our tests."], "values": {"sites": {"C1": {"Vzz_1e21_V_per_m2": 3.42, "asymmetry": 0.19}, "C2": {"Vzz_1e21_V_per_m2": 2.99, "asymmetry": 0.11}, "C3": {"Vzz_1e21_V_per_m2": 2.54, "asymmetry": 0.3}, "C4": {"Vzz_1e21_V_per_m2": 2.47, "asymmetry": 0.26}, "C5": {"Vzz_1e21_V_per_m2": 3.17, "asymmetry": 0.07}, "C6": {"Vzz_1e21_V_per_m2": -3.72, "asymmetry": 0.69}, "C7": {"Vzz_1e21_V_per_m2": 2.71, "asymmetry": 0.31}, "H1": {"Vzz_1e21_V_per_m2": 2.9, "asymmetry": 0.06, "isotope": "2H", "quadrupole_coupling_size_MHz": 0.201, "highest_NQR_line_MHz": 0.154}, "H2": {"Vzz_1e21_V_per_m2": 2.88, "asymmetry": 0.06, "isotope": "2H", "quadrupole_coupling_size_MHz": 0.199, "highest_NQR_line_MHz": 0.152}, "H3": {"Vzz_1e21_V_per_m2": 2.67, "asymmetry": 0.05, "isotope": "2H", "quadrupole_coupling_size_MHz": 0.185, "highest_NQR_line_MHz": 0.141}, "H4": {"Vzz_1e21_V_per_m2": 2.89, "asymmetry": 0.05, "isotope": "2H", "quadrupole_coupling_size_MHz": 0.2, "highest_NQR_line_MHz": 0.152}, "H5": {"Vzz_1e21_V_per_m2": 2.78, "asymmetry": 0.08, "isotope": "2H", "quadrupole_coupling_size_MHz": 0.192, "highest_NQR_line_MHz": 0.148}, "N": {"Vzz_1e21_V_per_m2": -10.1, "asymmetry": 0.11, "isotope": "14N", "quadrupole_coupling_size_MHz": 4.99, "highest_NQR_line_MHz": 3.88}, "Cl": {"Vzz_1e21_V_per_m2": 34.0, "asymmetry": 0.11, "Vzz_axis": "towards a neighbouring C", "isotope": "35Cl", "quadrupole_coupling_size_MHz": 67.2, "highest_NQR_line_MHz": 33.7}}}, "structure": {"cell": {"a": 3.797, "b": 6.941, "c": 22.546, "beta": 92.04}, "sites": [["C", "4e", 0.0201, 0.1208, 0.4357], ["C", "4e", 0.0082, 0.6742, 0.6537], ["C", "4e", 0.0799, 0.701, 0.5938], ["C", "4e", 0.1025, 0.5044, 0.6825], ["C", "4e", 0.2436, 0.5522, 0.5632], ["C", "4e", 0.2688, 0.1389, 0.1509], ["C", "4e", 0.3385, 0.1183, 0.0911], ["H", "4e", 0.0461, 0.4832, 0.7287], ["H", "4e", 0.1252, 0.2135, 0.3223], ["H", "4e", 0.1667, 0.014, 0.4109], ["H", "4e", 0.2914, 0.5736, 0.5166], ["H", "4e", 0.4667, 0.2324, 0.0671], ["N", "4e", 0.061, 0.588, 0.0102], ["Cl", "4e", 0.3979, 0.1509, 0.6876]], "relaxed_in": "r²SCAN+rVV10", "starting_structure": "a measured one from the Crystallography Open Database"}, "ground_state": {"method": "r²SCAN+rVV10", "program": "dft", "energy_above_hull_meV_per_atom": 350, "magnetic_order": "none"}, "notes_on_the_results": {"notes": ["Among the atoms of Cl, Vzz lies along 2 different directions.", "By Löwdin's projections, Cl's p orbital along the axis of Vzz holds 1.29 electrons, and the two across it 1.94 each on average. These counts move charge from anions to cations, so they compare only between sites with like neighbours, and to about 0.03 electron. In our tests such counts followed large changes of a gradient, but not always those of about 10%.", "The remaining notes are on the crystal's structure and ground state.", "Its volume ends 5% smaller than in the measured structure from which it began. The calculation leaves out thermal and zero-point expansion."]}, "run_times": {"this_property": ["r²SCAN+rVV10 single point with electric field gradients (56 atoms, 72 k-points): 18 s on 16 vCPUs (Intel Xeon).", "r²SCAN+rVV10 single point (56 atoms, 72 k-points): 18 s on 16 vCPUs (AMD EPYC).", "Together these used 9.6 vCPU-minutes."]}}